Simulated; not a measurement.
{"material": "amorphous SiO₂/largely crystalline HfO₂ with an oxide layer of 75% Al and 25% Y", "family": "dipole layers between amorphous silica and largely crystalline hafnia", "design": {"dopant": "Al", "codopant": "Y", "share": 25}, "added_cations_1e14_per_cm2": {"Al": 5.44, "Y": 1.81}, "method": "Learned potentials made this structure. NEP89 quenched the two films, and PET-MAD relaxed them, and then, with every mass set to 25 u, melted the middle of the stack at 5000 K, held it at 3200 K for 4.5 ps, cooled it to 1400 K in 9 ps and then to 100 K, and relaxed it. r²SCAN at 500 eV (PAW, Γ point, dipole correction) then relaxed it for up to 12 steps, towards 0.12 eV/Å. Atoms tagged 0 stayed where the potentials put them, and those tagged 2 moved as one body. The undoped stacks' and crystalline oxides' values were calculated beforehand in the DFT code, with the same PAW files. A threshold shift is the vacuum step of a blank, which is the same stack with a layer of HfO₂, less this stack's.", "check_against_measurements": "This method missed its check: for six elements, differences between mean shifts were 0.32 V off, where 0.25 was allowed and predicting no change gives 0.44. That supports a large change's direction, and not its size. The other quantities are unchecked. Measured with Al alone, in other stacks: +40 mV for each 10¹⁴/cm² (Suarez-Segovia et al., IEEE Electron Device Letters), and +0.12 V for 0.56 nm of its oxide (Zheng et al., IEEE Transactions on Electron Devices, 2022). Measured with Y alone, in other stacks: −0.14 V for 0.1 nm of its oxide, and −0.22 V for 0.7 nm (Zheng et al., IEEE Transactions on Electron Devices, 2022).", "limits": "There is no silicon channel, gate metal or fixed charge, and the layer was put at the interface by hand. The potentials have no explicit long-range electrostatics. PET-MAD's energies favour large dipoles more than r²SCAN's do, so it probably exaggerates differences between layers. The slab's free faces can set its gap. The melt's height is fixed by an assumed volume for each oxide, which the added thickness mostly repeats.", "note": "This is one small glass. Its step scatters from glass to glass by 0.6 to 1.2 V, depending on the layer, so only the mean of many is a prediction. A state's shares are as the DFT code divides it among the atoms, and another division would give other shares.", "zero_of_the_shifts": "The blank only adds HfO₂ to HfO₂, which should shift nothing, yet its vacuum step lies 0.26 ± 0.05 V from that of the stack with no layer, for an unknown cause. So the zero of these shifts is unsure by about that much, and those from the blank were mostly more negative than the measured ones. This layer's mean shift is negative from the blank and positive from the stack with no layer, so the calculation doesn't show which way it moves a threshold.", "threshold_shift_of_all_cells_V": {"mean": -0.074, "standard_error": 0.081, "cells": 128, "mean_from_the_stack_with_no_layer": 0.19}, "r2SCAN": {"vacuum_step_hafnia_less_silica_eV": -0.721, "slab_gap_eV": 4.021, "highest_filled_state_shares": {"O": 0.96, "Si": 0.0, "Hf": 0.04, "Al": 0.0, "Y": 0.0}, "lowest_empty_state_shares": {"O": 0.41, "Si": 0.0, "Hf": 0.56, "Al": 0.02, "Y": 0.01}, "threshold_shift_V": -1.133, "largest_force_left_eV_per_angstrom": 0.038, "dopants": {"Al": {"effective_coordination_number": 4.06, "oxygen_bond_angstrom": 1.781, "share_of_its_oxygens_on_Si": 0.33, "share_of_its_oxygens_on_Hf": 0.62}, "Y": {"effective_coordination_number": 5.63, "oxygen_bond_angstrom": 2.255, "share_of_its_oxygens_on_Si": 0.4, "share_of_its_oxygens_on_Hf": 0.7}}, "Si_O_Si_bridges": 42, "oxygens_on_one_Si": 12, "O_O_bonds": 0}, "structure_from_the_learned_potentials": {"cell_angstrom": [10.5, 10.5, 29.0], "elements": "O O O O O O O O O O Si O O Si O Si O Si Si Si O O Si O Si Si O O O O O O O O O Si Si Si Si O O O O Si Si Si Si O O O O O O Si O Si Si Si O Si Si O O O Si O O O O O O O Hf O O Hf O O O Hf Hf O Hf O Hf Hf Hf Hf O Hf O O Hf O O O Hf Hf Hf O O O O O O O O O O O O Hf Hf O Hf Hf O O O Hf O O Hf O O O O O Hf O O O O O O Hf O O Hf O O O O Hf Al O Al O Al O O Al O Al O O O Y Y O Al O O O", "tags": "00000010100110011001011100111000000101111111001101010010101110101011111111121122221111221121212211222221111222121122121111112121212212212211222211111111111111111111", "positions_angstrom": [[5.554, 1.892, 6.385], [6.562, 4.452, 5.877], [10.26, 9.547, 7.823], [0.335, 1.472, 8.941], [4.855, 10.169, 7.75], [3.696, 0.195, 5.409], [8.087, 3.167, 12.224], [0.95, 10.071, 5.496], [9.857, 0.735, 12.217], [6.982, 8.707, 7.851], [5.445, 3.518, 6.679], [3.054, 7.59, 18.193], [4.326, 1.004, 11.869], [2.313, 3.588, 6.313], [0.058, 5.784, 8.088], [4.056, 7.954, 10.233], [3.664, 7.657, 13.544], [0.138, 5.9, 6.474], [1.889, 1.726, 8.545], [5.197, 7.954, 12.984], [4.656, 7.613, 8.655], [1.033, 6.551, 12.468], [3.186, 7.434, 15.066], [9.758, 4.39, 10.47], [2.177, 0.62, 5.869], [10.296, 10.442, 9.151], [7.95, 4.889, 14.882], [10.287, 3.953, 13.916], [7.759, 3.313, 9.485], [8.821, 9.131, 5.792], [3.919, 3.954, 6.221], [5.776, 3.847, 8.269], [0.394, 7.495, 6.124], [2.238, 0.575, 7.477], [6.264, 9.827, 5.609], [5.512, 0.571, 12.864], [7.304, 8.705, 6.237], [4.234, 0.714, 10.274], [0.116, 5.517, 9.687], [0.502, 1.413, 15.133], [8.626, 0.257, 9.679], [7.117, 5.289, 10.6], [5.109, 7.612, 11.404], [2.21, 5.929, 11.516], [7.601, 5.665, 6.319], [6.919, 4.729, 9.073], [7.088, 0.286, 10.23], [5.437, 9.544, 13.255], [7.612, 5.646, 7.942], [2.728, 7.225, 10.649], [9.173, 5.46, 5.873], [7.018, 0.67, 11.953], [2.057, 3.175, 7.86], [10.387, 9.056, 6.28], [0.564, 9.756, 10.377], [5.102, 0.3, 6.265], [9.346, 5.262, 14.143], [5.566, 8.991, 8.615], [1.591, 5.107, 10.247], [0.138, 9.873, 11.951], [8.241, 4.015, 10.869], [7.103, 7.134, 5.782], [6.315, 7.16, 13.746], [1.957, 2.213, 5.447], [10.045, 7.022, 11.984], [1.336, 4.87, 5.963], [6.384, 9.342, 10.03], [9.014, 6.013, 12.726], [3.005, 1.582, 9.714], [10.053, 6.899, 10.362], [3.865, 9.604, 10.082], [5.755, 1.178, 9.767], [1.227, 3.115, 18.24], [8.197, 1.384, 14.475], [8.253, 6.877, 20.052], [1.387, 7.268, 22.059], [6.893, 8.316, 16.971], [5.446, 6.019, 17.735], [8.387, 5.903, 23.534], [10.138, 4.604, 23.163], [4.89, 2.019, 22.062], [4.89, 5.9, 23.531], [9.917, 6.16, 19.228], [6.942, 3.887, 18.833], [9.261, 0.95, 16.204], [8.882, 8.326, 17.168], [6.636, 9.852, 23.161], [6.64, 4.607, 23.162], [8.737, 1.787, 19.798], [3.852, 1.812, 15.663], [6.636, 8.38, 21.769], [9.973, 4.127, 18.868], [1.386, 2.018, 22.063], [1.38, 6.875, 19.946], [1.386, 8.708, 23.584], [8.385, 0.65, 23.538], [5.002, 8.225, 17.862], [10.084, 0.288, 19.342], [10.135, 9.854, 23.162], [3.138, 3.129, 21.777], [10.138, 3.13, 21.775], [8.384, 8.709, 23.581], [4.891, 3.46, 23.588], [9.912, 9.472, 15.727], [8.475, 6.343, 17.728], [5.064, 7.326, 19.856], [0.938, 4.072, 16.403], [4.884, 0.65, 23.533], [10.138, 8.379, 21.772], [3.137, 8.381, 21.771], [1.401, 1.875, 19.897], [8.387, 7.268, 22.056], [3.364, 6.053, 19.509], [5.397, 2.523, 16.767], [4.886, 7.268, 22.057], [3.138, 4.604, 23.164], [9.73, 8.57, 12.337], [1.388, 5.899, 23.532], [8.67, 10.307, 17.835], [6.612, 5.809, 19.402], [3.052, 0.101, 15.4], [2.839, 4.38, 18.521], [1.275, 9.959, 14.84], [4.49, 7.738, 15.946], [8.388, 3.461, 23.588], [2.702, 3.117, 14.588], [10.135, 5.851, 21.576], [8.294, 2.578, 16.888], [8.388, 2.017, 22.063], [3.005, 1.964, 17.664], [1.387, 3.457, 23.591], [3.13, 0.602, 21.577], [4.89, 4.759, 19.972], [3.137, 5.853, 21.577], [10.133, 0.601, 21.578], [3.156, 0.603, 19.378], [4.887, 8.708, 23.585], [6.634, 0.602, 21.577], [4.801, 3.339, 18.55], [4.46, 10.01, 18.426], [1.384, 0.649, 23.536], [6.639, 5.852, 21.574], [6.64, 3.13, 21.774], [3.136, 9.855, 23.162], [3.548, 4.665, 14.098], [5.125, 4.537, 14.815], [8.474, 1.547, 12.752], [1.577, 9.84, 19.079], [1.379, 8.117, 18.58], [4.666, 1.947, 19.872], [0.635, 6.744, 17.553], [0.984, 5.892, 16.059], [10.038, 8.508, 18.857], [0.916, 3.11, 14.885], [3.192, 5.065, 12.443], [2.633, 5.853, 15.197], [10.107, 6.323, 15.102], [6.863, 3.043, 15.167], [6.387, 6.306, 15.646], [1.835, 8.161, 15.53], [8.462, 3.038, 18.587], [1.429, 9.839, 12.918], [5.379, 1.54, 14.165], [0.112, 1.466, 17.734]]}, "structure_after_r2SCAN": {"cell_angstrom": [10.5, 10.5, 29.0], "elements": "O O O O O O O O O O Si O O Si O Si O Si Si Si O O Si O Si Si O O O O O O O O O Si Si Si Si O O O O Si Si Si Si O O O O O O Si O Si Si Si O Si Si O O O Si O O O O O O O Hf O O Hf O O O Hf Hf O Hf O Hf Hf Hf Hf O Hf O O Hf O O O Hf Hf Hf O O O O O O O O O O O O Hf Hf O Hf Hf O O O Hf O O Hf O O O O O Hf O O O O O O Hf O O Hf O O O O Hf Al O Al O Al O O Al O Al O O O Y Y O Al O O O", "tags": "00000010100110011001011100111000000101111111001101010010101110101011111111121122221111221121212211222221111222121122121111112121212212212211222211111111111111111111", "positions_angstrom": [[5.554, 1.892, 6.385], [6.562, 4.452, 5.877], [10.26, 9.547, 7.823], [0.335, 1.472, 8.941], [4.855, 10.169, 7.75], [3.696, 0.195, 5.409], [8.14, 3.211, 12.245], [0.95, 10.071, 5.496], [9.979, 0.799, 12.134], [6.982, 8.707, 7.851], [5.445, 3.518, 6.679], [3.369, 7.708, 18.102], [4.404, 1.049, 11.846], [2.313, 3.588, 6.313], [0.058, 5.784, 8.088], [4.066, 7.972, 10.217], [3.806, 7.729, 13.494], [0.138, 5.9, 6.474], [1.889, 1.726, 8.545], [5.325, 7.999, 12.9], [4.656, 7.613, 8.655], [1.125, 6.6, 12.455], [3.399, 7.526, 15.038], [9.755, 4.45, 10.473], [2.177, 0.62, 5.869], [10.296, 10.442, 9.151], [8.181, 4.973, 14.885], [10.488, 4.032, 13.839], [7.777, 3.328, 9.499], [8.821, 9.131, 5.792], [3.919, 3.954, 6.221], [5.776, 3.847, 8.269], [0.394, 7.495, 6.124], [2.238, 0.575, 7.477], [6.264, 9.827, 5.609], [5.625, 0.623, 12.804], [7.304, 8.705, 6.237], [4.269, 0.738, 10.256], [0.139, 5.551, 9.688], [0.719, 1.486, 15.022], [8.65, 0.258, 9.646], [7.105, 5.299, 10.598], [5.154, 7.609, 11.341], [2.268, 5.954, 11.486], [7.601, 5.665, 6.319], [6.919, 4.729, 9.073], [7.116, 0.301, 10.187], [5.569, 9.588, 13.158], [7.612, 5.646, 7.942], [2.731, 7.255, 10.606], [9.173, 5.46, 5.873], [7.112, 0.728, 11.884], [2.057, 3.175, 7.86], [10.387, 9.056, 6.28], [0.618, 9.753, 10.337], [5.102, 0.3, 6.265], [9.563, 5.339, 14.123], [5.566, 8.991, 8.615], [1.608, 5.116, 10.248], [0.255, 9.926, 11.918], [8.249, 4.057, 10.879], [7.103, 7.134, 5.782], [6.471, 7.213, 13.626], [1.957, 2.213, 5.447], [10.144, 7.094, 11.974], [1.336, 4.87, 5.963], [6.414, 9.358, 10.018], [9.129, 6.092, 12.736], [3.016, 1.584, 9.709], [10.118, 6.951, 10.356], [3.899, 9.624, 10.081], [5.784, 1.188, 9.719], [1.517, 3.209, 18.156], [8.393, 1.406, 14.424], [8.582, 7.012, 19.949], [1.726, 7.379, 21.952], [7.158, 8.408, 16.852], [5.713, 6.104, 17.638], [8.725, 6.013, 23.428], [10.476, 4.714, 23.057], [5.228, 2.13, 21.955], [5.228, 6.01, 23.424], [10.252, 6.264, 19.153], [7.26, 4.006, 18.746], [9.504, 1.032, 16.138], [9.141, 8.426, 17.081], [6.974, 9.963, 23.054], [6.978, 4.717, 23.055], [9.065, 1.9, 19.693], [4.086, 1.933, 15.59], [6.974, 8.49, 21.662], [10.274, 4.228, 18.772], [1.725, 2.128, 21.956], [1.716, 6.999, 19.86], [1.724, 8.819, 23.477], [8.724, 0.761, 23.432], [5.289, 8.352, 17.766], [10.403, 0.388, 19.25], [10.474, 9.964, 23.055], [3.477, 3.24, 21.671], [10.476, 3.24, 21.669], [8.723, 8.82, 23.474], [5.229, 3.57, 23.482], [10.17, 9.556, 15.645], [8.784, 6.451, 17.653], [5.402, 7.45, 19.737], [1.19, 4.108, 16.301], [5.222, 0.761, 23.427], [10.476, 8.49, 21.665], [3.476, 8.491, 21.665], [1.705, 1.969, 19.793], [8.725, 7.378, 21.95], [3.684, 6.153, 19.395], [5.661, 2.65, 16.663], [5.225, 7.378, 21.95], [3.477, 4.714, 23.057], [9.847, 8.638, 12.348], [1.726, 6.009, 23.426], [8.944, 10.391, 17.776], [6.942, 5.94, 19.291], [3.296, 0.226, 15.277], [3.138, 4.462, 18.455], [1.517, 10.054, 14.763], [4.74, 7.834, 15.857], [8.726, 3.571, 23.482], [2.918, 3.196, 14.49], [10.473, 5.961, 21.47], [8.577, 2.678, 16.796], [8.726, 2.128, 21.957], [3.269, 2.048, 17.566], [1.725, 3.568, 23.485], [3.468, 0.712, 21.471], [5.219, 4.884, 19.879], [3.476, 5.963, 21.471], [10.471, 0.712, 21.472], [3.462, 0.719, 19.27], [5.225, 8.818, 23.478], [6.973, 0.712, 21.471], [5.133, 3.462, 18.469], [4.752, 10.146, 18.276], [1.723, 0.76, 23.429], [6.977, 5.962, 21.467], [6.978, 3.241, 21.668], [3.474, 9.966, 23.055], [3.751, 4.751, 14.019], [5.339, 4.61, 14.7], [8.587, 1.573, 12.695], [1.891, 9.939, 18.976], [1.696, 8.212, 18.462], [4.983, 2.053, 19.766], [1.006, 6.729, 17.513], [1.231, 5.912, 16.003], [10.377, 8.572, 18.714], [1.138, 3.171, 14.776], [3.304, 5.127, 12.38], [2.869, 5.938, 15.153], [10.361, 6.391, 15.06], [7.105, 3.12, 15.06], [6.59, 6.391, 15.537], [2.081, 8.287, 15.528], [8.774, 3.153, 18.49], [1.58, 9.907, 12.837], [5.587, 1.605, 14.089], [0.405, 1.552, 17.632]]}, "run_times": ["melt and quench of 2 cells with the learned potential PET-MAD, 64 runs (164 atoms): 2,008 to 5,995 s each on 4 vCPUs (AMD EPYC, Intel Xeon).", "r²SCAN relaxation, 128 runs (164 atoms): 88 to 833 s each on 16 vCPUs (AMD EPYC, Intel Xeon).", "HSE06 single point, 4 runs (164 atoms): 411 to 614 s each on 16 vCPUs (AMD EPYC)."]}